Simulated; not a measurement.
{"formula": "Sc3CuSe", "space_group": "C2/m", "property": "orbital make-up of the electronic states", "method": {"name": "r²SCAN, with Löwdin's projections of the states", "program": "our DFT code", "known_error": "In our tests on 61 crystals, our DFT code and VASP agreed within 0.05 eV on a centre and 1 point on a share nine times in ten, but another choice of orbitals often changes a share by 10 to 60% of itself, and typically moves a centre by 0.1 eV, or by 0.3 for an early metal's d and 0.7 for a metal's p."}, "notes": ["Our DFT code projects the states on free atoms' orbitals, made orthogonal by Löwdin's method, and our own script averages over energy, so counts and shares are approximate.", "A shell's centre is the mean energy of the middle 80% of its filled states, over all its element's atoms, and its marks are the means around their 10% and 90% points. Its count includes its share of the bonds, so a formally empty shell has one too.", "Energies are from the Fermi level, and states are counted down to −12 eV, or −17 for Sc 3d and Se 4p. A shell may have gaps between its marks, so its centre is a mean and needn't be a level. Weight in a distant band can pull a mark far out, and the centre too.", "Densities of states are of both spins, and are converged to about 5%, except beside narrow peaks and in dips. Those at the Fermi level are averaged over about 0.1 eV, so beside a steep edge they take in its tail.", "The rest of the states lies in shells that aren't named, such as most elements' outer s, or in no orbital, as between the atoms. Most metals' empty p shells aren't projected on, so their neighbours' counts and shares take in part of that weight.", "The d shell of Sc is wide enough to take in part of the neighbours' states, so its weight in the filled states and at the Fermi level can be too high.", "These states are calculated without spin–orbit coupling, which would split Se 4p.", "The remaining notes are on the crystal's structure and ground state.", "r²SCAN can give a metal moments that are too large, or that the real one lacks, and can choose the wrong order."], "structure": {"cell": {"a": 19.762, "b": 3.595, "c": 5.64, "beta": 98.09}, "sites": [["Sc", "4i", 0.0025, 0, 0.2529], ["Sc", "4i", 0.1929, 0, 0.1165], ["Sc", "4i", 0.3717, 0, 0.4294], ["Cu", "4i", 0.23, 0, 0.6237], ["Se", "4i", 0.4136, 0, 0.9617]], "relaxed_in": "r²SCAN", "starting_structure": "a calculated one from the Alexandria database"}, "values": {"filled_shells": {"Sc 3d": {"electrons_per_atom": 1.9, "centre_eV": -1.63, "lower_mark_eV": -5.2, "upper_mark_eV": -0.2}, "Cu 3d": {"electrons_per_atom": 9.7, "centre_eV": -3.5, "lower_mark_eV": -4.1, "upper_mark_eV": -2.8}, "Se 4p": {"electrons_per_atom": 4.7, "centre_eV": -4.97, "lower_mark_eV": -6.2, "upper_mark_eV": -3.1}}, "states_at_the_fermi_level_per_eV_per_atom": 0.5, "mean_states_per_eV_per_atom_in_ranges_from_the_fermi_level": {"−1.5 to 0 eV": 0.7, "−0.3 to 0 eV": 0.61, "0 to 0.3 eV": 0.7, "0 to 1.5 eV": 0.87}, "shares_at_the_fermi_level_percent": {"Sc 3d": 80, "Cu 3d": 3, "Se 4p": 1, "the rest": 16}, "states_at_the_fermi_level_per_eV_per_atom_of_its_element": {"Sc 3d": 0.66, "Cu 3d": 0.077, "Se 4p": 0.032}}, "ground_state": {"method": "r²SCAN", "program": "our DFT code", "energy_above_hull_meV_per_atom": 82, "magnetic_order": "antiferromagnetic"}, "notes_on_the_results": {"notes": ["Within 1.5 eV of the Fermi level the density of states, per eV and atom and averaged over about 0.1 eV, is highest (1.13) at +0.55 eV. Within 1.5 eV of the Fermi level it is lowest (0.47) at −1.10 eV."]}, "run_times": {"this_property": ["Our DFT code, r²SCAN single point with density of states (20 atoms, 400 k-points, 2,166-point k-mesh for the density of states, spin-polarised): 6.6 min on 16 vCPUs (Intel Xeon)."]}}